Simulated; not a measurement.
{"formula": "Ba3CrO5", "space_group": "I4/mcm", "property": "effective masses", "method": {"name": "r²SCAN+U without spin–orbit coupling or phonons, as the bare bands' conductivity masses, averaged over each edge's carriers at 300 K", "program": "The DFT code and BoltzTraP2 26.3.1"}, "notes": ["A carrier's mass is the harmonic mean over directions.", "The distance to the next band is the least at one k-point, among the states within 0.1 eV of the edge.", "The moments are held in their order, which a real crystal may have lost at 300 K. Another order, even of nearly the same energy, can halve or double a heavy mass.", "These masses can depend strongly on the U, and with the same U two codes differed by a quarter in one of our tests. Real carriers in such a crystal may hop as small polarons, which are left out.", "Coordinates of k are in the reciprocal axes of the conventional cell.", "The remaining notes are on the crystal's structure and ground state.", "In our tests on oxides, the gap in r²SCAN with a U missed measured ones by 0.5 eV on average, and was about as often too wide as too narrow.", "r²SCAN+U can choose the wrong magnetic order, or give one to a crystal that really has none."], "caution": "Some of these results are doubtful; see the notes after them.", "structure": {"cell": {"a": 7.285, "c": 11.722}, "sites": [["Ba", "4a", 0, 0, 0.25], ["Ba", "8h", 0.1799, 0.6799, 0], ["Cr", "4b", 0, 0.5, 0.25], ["O", "4c", 0, 0, 0], ["O", "16l", 0.1358, 0.6358, 0.3424]], "relaxed_in": "r²SCAN+U (U = 1 eV on Cr)", "starting_structure": "a calculated one from the Materials Project"}, "values": {"electron_mass_mₑ": 1.3, "electron_masses_by_direction_mₑ": {"in the ab plane": 1.8, "along c": 0.82}, "electron_density_of_states_mass_mₑ": 1.3, "effective_density_of_conduction_states_at_300_K_per_cm3": 3.6e+19, "conduction_bottom_at": "zone-boundary point k = (0, 0, 1)", "distance_to_the_next_conduction_band_of_its_spin_eV": 0.74, "hole_mass_mₑ": 20, "hole_masses_by_direction_mₑ": {"in the ab plane": 23, "along c": 16}, "hole_density_of_states_mass_mₑ": 19, "effective_density_of_valence_states_at_300_K_per_cm3": 2.1e+21, "valence_top_at": "near k = (0.3, 0, 1)", "distance_to_the_next_valence_band_of_its_spin_eV": 0.08}, "ground_state": {"method": "r²SCAN+U", "program": "dft", "energy_above_hull_meV_per_atom": 0, "magnetic_order": "antiferromagnetic"}, "notes_on_the_results": {"notes": ["The valence band comes within 0.02 eV of its top at the zone-boundary point k = (0, 0, 1) too.", "HSE06 puts the valence top near k = (0.67, 0, 0), so the holes' masses may differ from these.", "The gap of these bands, 1.78 eV, is well under HSE06's, 3.21, but HSE06 can overstate the gaps of such compounds, so either may be the nearer."], "on_the_method": {"known_error": "We have no test on magnets or on bands as narrow as its holes', whose masses depend strongly on the functional and the U, and whose real carriers often hop as small polarons."}}, "run_times": {"this_property": ["r²SCAN+U single point with band energies, 6 runs (18 atoms, 5×5×5 k-mesh, spin-polarised): from 26 s (bands at 1 k-point) to 2.1 min (bands at 320 k-points) on 16 vCPUs, summing to 5.8 min.", "BoltzTraP2, band interpolation and Boltzmann transport (18 atoms, 6 bands, 154 irreducible k-points): 4 s on 4 vCPUs (Intel Xeon).", "Together these used 93 vCPU-minutes."]}}